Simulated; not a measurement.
{"material": "PbTaS2", "space_group": "P6_3/mmc (194)", "method": "Plane-wave PAW DFT in our DFT code, on a perfect, fully ordered crystal, which may really be disordered, or stable only at another pressure or temperature. The main method, r²SCAN, relaxed it at 0 K within its space group, and searched its primitive cell for a lower electronic or magnetic state. Its Fermi surface is in r²SCAN, PBEsol, LAK (the meta-GGA of Lebeda, Aschebrock and Kümmel), HSE06 and r²SCAN with spin–orbit coupling, all from that structure and any moments, with no further search. Spin–orbit coupling is left out unless it's named. The interpolated bands were cut into sheets at a row of energies, for a thermal mean at 295 K, and Chambers's formula was summed over the electrons' semiclassical orbits on them, without magnetic breakdown. Except in any section on phonons, the scattering isn't calculated. Every state is assumed to have either the same mean free path λ or the same relaxation time, whose size then cancels from the weak-field Hall coefficient. In r²SCAN with spin–orbit coupling the sheets are the program's coarser ones, since the run with the usual ones failed.", "definitions": "The Hall tensor R is that of E = (R B) × J, and is negative for electrons. Its mean is a third of its trace. The Hall density is 1/|eR|, from that mean, and counts the carriers only for a single round pocket. ρλ is the resistivity times an equal path, and its mean is that of the mean conductivity. The Hall mobility is the size of the mean R over the mean resistivity, so in an anisotropic metal it mixes directions. It's left out where the anisotropy is extreme, or puts it above the mobility for every choice of axes. The ballistic conductance is per area of the named plane. x lies along a, y in the plane of a and b, and z at right angles to both.", "tests": "Our tests, as shares of a Hall tensor's largest component (or of 0.5e-10 m³/C, if that is more), for assumed scattering: in the main method, finer meshes and sheets moved about 4,000 metals' tensors at 0 K by a median 0.3%, about one in 100 by over 10%, and the worst by 56%. Our own sum over the triangles stands in for the orbits where the usual sheets failed, where ρλ differs over tenfold between directions, or where the tensors at 0 and 295 K lie very far apart. In PBEsol, VASP with BoltzTraP2 repeated 131 cells of up to 8 atoms within a median 2.5% for equal paths and 5% for equal times, though a tenth were over about 20% off, and the worst 73%. The finer settings moved the mean transverse magnetoresistance at 100 T nm by a median 0.3% of itself and up to 20%, where it's over 0.001%. HSE06's k-mesh is twice as coarse as the others', and neither it nor the phonons' meshes were tested.", "lab_check": "Our Hall coefficients missed their lab check, which was fixed beforehand for equal paths. In 15 nonmagnetic compounds at room temperature, two of them silicides and none an aluminide, the main method's differed from the measured ones by a median 59%, with one sign wrong, and 5 of 14 elements' signs were wrong too. For equal times the compounds' differed by 57%, with no sign wrong. With the phonons' own scattering they differed by 39%, with no sign wrong, in the 14 that gave a value. Most of the measurements are of films or were read off figures, and three doubtful ones were left out. Other studies of three of our worst misses, which we looked for only afterwards, differ from those used by up to tenfold and lie nearer to ours, so these figures may overstate our errors up to twofold.", "series": ["Crystals in P6_3/mmc with 4 S, 2 Ta and 2 X in the primitive cell: Hall coefficients"], "doubts": ["Some of these results are doubtful; see the notes after them."], "with_the_phonons'_scattering": "Its phonons weren't calculated, so its stability is unchecked too.", "Hall_coefficient_at_295_K_for_assumed_scattering_1e-10_m3_C": {"r²SCAN": {"equal_mean_free_paths": {"field along a": 10.3, "field along c": 6.41, "mean": 9.02}, "equal_relaxation_times": {"field along a": 2.44, "field along c": 0.582, "mean": 1.82}}, "PBEsol": {"equal_mean_free_paths": {"field along a": 10.1, "field along c": 6.05, "mean": 8.73}, "equal_relaxation_times": {"field along a": 2.52, "field along c": 0.358, "mean": 1.8}}, "LAK": {"equal_mean_free_paths": {"field along a": 10.7, "field along c": 5.95, "mean": 9.11}, "equal_relaxation_times": {"field along a": 2.36, "field along c": 0.672, "mean": 1.79}}, "HSE06": {"equal_mean_free_paths": {"field along a": 10.6, "field along c": 6.21, "mean": 9.14}, "equal_relaxation_times": {"field along a": 2.62, "field along c": 0.548, "mean": 1.93}}, "r²SCAN with spin–orbit coupling": {"equal_mean_free_paths": {"field along a": 6.68, "field along c": 3.46, "mean": 5.61}, "equal_relaxation_times": {"field along a": 2.38, "field along c": 1.18, "mean": 1.98}}}, "its_mean_for_equal_paths": {"sign": "All 5 methods with a value have it positive, though they share that assumption.", "range_across_methods_1e-10_m3_C": 3.53, "as_percent_of_their_mean_size": 42.0}, "from_that_mean": {"r²SCAN": {"sign": "as of holes", "Hall_density_1e22_per_cm3": 0.692, "Hall_density_per_atom": 0.152, "Hall_mobility_for_each_nm_of_path_cm2_V_s": 4.23}, "PBEsol": {"sign": "as of holes", "Hall_density_1e22_per_cm3": 0.715, "Hall_density_per_atom": 0.157, "Hall_mobility_for_each_nm_of_path_cm2_V_s": 4.17}, "LAK": {"sign": "as of holes", "Hall_density_1e22_per_cm3": 0.685, "Hall_density_per_atom": 0.15, "Hall_mobility_for_each_nm_of_path_cm2_V_s": 4.23}, "HSE06": {"sign": "as of holes", "Hall_density_1e22_per_cm3": 0.683, "Hall_density_per_atom": 0.15, "Hall_mobility_for_each_nm_of_path_cm2_V_s": 4.33}, "r²SCAN with spin–orbit coupling": {"sign": "as of holes", "Hall_density_1e22_per_cm3": 1.11, "Hall_density_per_atom": 0.244, "Hall_mobility_for_each_nm_of_path_cm2_V_s": 2.66}}, "by_band_in_r²SCAN_for_equal_paths": {"about": "The bands near the Fermi level, upwards in energy, but for those with next to no part. Two that a screw axis sticks together on a face of the zone count as one.", "bands": [{"percent_of_the_conductivity": 24.7, "part_of_the_mean_Hall_coefficient_1e-10_m3_C": 3.41}, {"percent_of_the_conductivity": 75.1, "part_of_the_mean_Hall_coefficient_1e-10_m3_C": 5.73}, {"percent_of_the_conductivity": 0.2, "part_of_the_mean_Hall_coefficient_1e-10_m3_C": -0.128}]}, "magnetoresistance": {"about": "The rise of the resistivity in a field, in % and to no finer than 0.001, for equal paths. It depends only on the field times the path. A mean is over fields and currents along x, y and z. These values have no lab check.", "transverse_mean": {"r²SCAN": {"100 T nm": 1.0, "1000 T nm": 20.0}, "PBEsol": {"100 T nm": 0.97, "1000 T nm": 20.0}, "LAK": {"100 T nm": 1.0, "1000 T nm": 19.0}, "HSE06": {"100 T nm": 1.0, "1000 T nm": 20.0}, "r²SCAN with spin–orbit coupling": {"100 T nm": 2.8, "1000 T nm": 47.0}}, "longitudinal_mean": {"r²SCAN": {"100 T nm": 0.49, "1000 T nm": 5.6}, "PBEsol": {"100 T nm": 0.44, "1000 T nm": 5.6}, "LAK": {"100 T nm": 0.49, "1000 T nm": 5.6}, "HSE06": {"100 T nm": 0.48, "1000 T nm": 5.8}, "r²SCAN with spin–orbit coupling": {"100 T nm": 0.1, "1000 T nm": 0.9}}, "in_r²SCAN_at_100_T_nm": {"field along x": {"current along x": 0.51, "current along y": 1.0, "current along z": 0.6}, "field along y": {"current along x": 1.0, "current along y": 0.51, "current along z": 0.6}, "field along z": {"current along x": 1.5, "current along y": 1.5, "current along z": 0.46}}}, "Fermi_surface": {"r²SCAN": {"rho_lambda_1e-16_ohm_m2": {"along a": 16.7, "along c": 47.9, "mean": 21.3}, "mean_speed_1e5_m_s": 9.23, "ballistic_conductance_1e15_S_m2": {"(0001)": 0.15, "(10-10)": 0.4, "(11-20)": 0.381, "(10-11)": 0.403}}, "PBEsol": {"rho_lambda_1e-16_ohm_m2": {"along a": 16.3, "along c": 47.9, "mean": 20.9}, "mean_speed_1e5_m_s": 8.67, "ballistic_conductance_1e15_S_m2": {"(0001)": 0.152, "(10-10)": 0.408, "(11-20)": 0.39, "(10-11)": 0.411}}, "LAK": {"rho_lambda_1e-16_ohm_m2": {"along a": 16.9, "along c": 47.3, "mean": 21.5}, "mean_speed_1e5_m_s": 9.4, "ballistic_conductance_1e15_S_m2": {"(0001)": 0.153, "(10-10)": 0.395, "(11-20)": 0.376, "(10-11)": 0.399}}, "HSE06": {"rho_lambda_1e-16_ohm_m2": {"along a": 16.5, "along c": 47.9, "mean": 21.1}, "mean_speed_1e5_m_s": 10.1, "ballistic_conductance_1e15_S_m2": {"(0001)": 0.153, "(10-10)": 0.404, "(11-20)": 0.386, "(10-11)": 0.408}}, "r²SCAN with spin–orbit coupling": {"rho_lambda_1e-16_ohm_m2": {"along a": 16.3, "along c": 51.4, "mean": 21.1}, "mean_speed_1e5_m_s": 7.98, "ballistic_conductance_1e15_S_m2": {"(0001)": 0.14, "(10-10)": 0.408, "(11-20)": 0.39, "(10-11)": 0.411}}}, "at_0_K": {"Hall_coefficient_1e-10_m3_C": {"r²SCAN": {"equal_mean_free_paths": {"field along a": 9.77, "field along c": 8.14, "mean": 9.22}, "equal_relaxation_times": {"field along a": 2.46, "field along c": 0.58, "mean": 1.83}}}, "largest_change_of_a_component_with_finer_meshes_and_sheets_in_r²SCAN": {"equal_mean_free_paths": {"1e-10_m3_C": 0.49, "percent_of_the_largest_component": 5.0}, "equal_relaxation_times": {"1e-10_m3_C": 0.065, "percent_of_the_largest_component": 2.6}}}, "copper_calculated_likewise": {"Hall_coefficient_at_295_K_1e-10_m3_C": {"with_the_phonons'_scattering": {"r²SCAN": -0.399, "PBEsol": -0.389, "RPBE": -0.477}, "equal_mean_free_paths": {"r²SCAN": -0.357, "PBEsol": -0.358, "LAK": -0.35, "HSE06": -0.375}, "equal_relaxation_times": {"r²SCAN": -0.452, "PBEsol": -0.453, "LAK": -0.444, "HSE06": -0.472}}, "transverse_magnetoresistance_at_100_T_nm_percent": {"r²SCAN": 0.027, "PBEsol": 0.027, "LAK": 0.027, "HSE06": 0.028}}, "structure_in_r²SCAN": {"conventional_cell": {"lengths_A": [3.3623, 3.3623, 17.9103], "angles_deg": [90.0, 90.0, 120.0]}, "primitive_vectors_A": [[3.3623, 0.0, 0.0], [-1.6811, 2.9118, 0.0], [0.0, 0.0, 17.9103]], "fractional_sites": [["Pb", 0.0, 0.0, 0.0], ["Pb", 0.0, 0.0, 0.5], ["Ta", 0.3333, 0.6667, 0.25], ["Ta", 0.6667, 0.3333, 0.75], ["S", 0.0, 0.0, 0.1641], ["S", 0.0, 0.0, 0.6641], ["S", 0.0, 0.0, 0.8359], ["S", 0.0, 0.0, 0.3359]]}, "notes_on_the_results": {"doubts": ["In HSE06 the program warned of a possible lower state, with a gap or unpaired spins, though true metals can get that warning too. None was searched for.", "At 0 K, finer settings move r²SCAN's Hall tensor for equal paths by over 5% of its largest component.", "In r²SCAN its ρλ differs 2.9-fold between directions, so a polycrystal's Hall coefficient can lie far from this mean.", "In r²SCAN with spin–orbit coupling the run for a better Hall tensor at 295 K gave no value, so it's that of the program's orbits, and may be 10% off or much more."]}, "run_times": ["r²SCAN relaxation of the crystal, with a search for lower electronic states, in our DFT code (8 atoms): 92 s on 32 vCPUs (AMD EPYC 9755).", "r²SCAN Fermi sheets at 295 K, with their orbits in a magnetic field, in our DFT code (8 atoms): 150 s on 16 vCPUs (AMD EPYC).", "r²SCAN Fermi sheets at 0 K, with their orbits in a magnetic field, in our DFT code, 2 runs (8 atoms): 13 to 43 s each on 16 vCPUs (AMD EPYC, Intel Xeon).", "PBEsol Fermi sheets at 295 K, with their orbits in a magnetic field, in our DFT code (8 atoms): 109 s on 16 vCPUs (AMD EPYC).", "LAK Fermi sheets at 295 K, with their orbits in a magnetic field, in our DFT code (8 atoms): 329 s on 16 vCPUs (Intel Xeon).", "HSE06 Fermi sheets at 295 K, with their orbits in a magnetic field, in our DFT code (8 atoms): 156 s on 16 vCPUs (AMD EPYC).", "r²SCAN with spin–orbit coupling Fermi sheets at 295 K, with their orbits in a magnetic field, in our DFT code, in which at least one calculation stopped for want of memory, 2 runs: 172 to 1,282 s each on 16 vCPUs (Intel Xeon).", "r²SCAN with spin–orbit coupling Fermi sheets at 295 K, with their orbits in a magnetic field, in our DFT code (8 atoms): 1,211 s on 32 vCPUs (AMD EPYC 9755).", "r²SCAN with spin–orbit coupling Fermi sheets at 295 K, for the sum over their triangles, in our DFT code, in which at least one calculation stopped for want of memory: 281 s on 16 vCPUs (Intel Xeon).", "r²SCAN with spin–orbit coupling Fermi sheets at 295 K, for the sum over their triangles, in our DFT code, in which at least one calculation stopped for want of memory, 2 runs: 294 to 636 s each on 32 vCPUs (AMD EPYC, Intel Xeon)."]}